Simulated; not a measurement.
{"material": "amorphous Sn₇₁In₂₉ oxide", "nominal_atomic_percent": {"In": 10.16, "O": 64.97, "Sn": 24.87}, "how_its_cells_were_made": "The learned potential PET-MAD-S 1.6 cooled 6 melts of about 99 atoms (starting temperature 3400 to 4300 K) at 75 to 95 K/ps, with its pressure corrected to DFT's, to 45% of their starting temperature, and then to 300 K in a few ps. VASP, in r²SCAN+rVV10 without spin, then relaxed each glass's atoms and volume at 0 K. Springs kept the hot anions from pairing. So fast a quench leaves more disorder than a real glass has, and the composition may really crystallise or unmix.", "cell": "Number 6 of 6. One cell's values scatter about the glass's.", "atoms_in_the_cell": {"In": 10, "O": 63, "Sn": 24}, "structure": {"method": "A learned potential's quench, last relaxed in r²SCAN+rVV10 by our DFT code.", "cubic_cell_side_angstrom": 10.63, "positions_angstrom": {"In": [[5.11, 1.59, 10.19], [10.6, 0.78, 4.47], [3.03, 6.81, 8.18], [8.84, 4.02, 5.7], [3.66, 8.38, 0.5], [2.09, 3.86, 5.46], [6.09, 9.52, 8.78], [2.95, 1.21, 2.94], [8.66, 0.72, 0.18], [10.49, 6.01, 7.73]], "O": [[1.66, 2.59, 7.28], [8.5, 5.65, 6.82], [1.4, 7.89, 7.28], [2.45, 7.3, 1.83], [6.83, 0.48, 9.91], [4.42, 0.2, 8.75], [6.52, 6.92, 4.61], [10.28, 9.91, 2.87], [9.09, 0.5, 7.92], [5.98, 6.38, 7.11], [10.36, 1.73, 10.13], [7.91, 5.95, 0.53], [2.12, 7.58, 9.91], [9.59, 2.16, 2.81], [10.59, 4.51, 0.88], [9.87, 3.92, 8.54], [2.12, 10.03, 3.8], [1.31, 4.91, 3.43], [6.46, 4.73, 2.59], [5.96, 0.98, 6.11], [4.64, 2.9, 8.29], [9.84, 2.2, 6.09], [1.99, 9.83, 0.92], [7.93, 7.86, 2.13], [1.76, 5.14, 8.97], [5.12, 6.29, 0.88], [5.27, 8.69, 1.81], [1.2, 0.18, 8.58], [9.27, 7.95, 7.52], [2.75, 2.02, 9.63], [7.54, 2.93, 7.3], [2.68, 4.73, 0.86], [7.32, 8.02, 9.68], [9.08, 7.66, 4.69], [4.0, 8.12, 5.4], [6.51, 9.47, 3.98], [3.67, 2.39, 5.75], [8.69, 0.01, 4.95], [3.38, 10.31, 6.41], [8.11, 2.91, 0.62], [7.83, 10.51, 1.89], [1.63, 1.96, 1.52], [4.39, 6.09, 3.34], [5.58, 4.27, 5.57], [0.49, 10.11, 6.1], [4.3, 0.56, 1.22], [4.72, 7.98, 9.27], [7.09, 4.78, 9.14], [0.26, 5.11, 5.86], [10.1, 6.39, 9.77], [4.51, 5.39, 8.87], [4.62, 0.48, 3.96], [1.16, 7.67, 4.28], [9.15, 4.72, 3.66], [4.84, 3.48, 0.29], [3.12, 5.58, 6.29], [1.36, 2.29, 4.11], [10.5, 7.28, 1.68], [3.88, 3.19, 3.31], [9.74, 9.44, 10.14], [6.22, 1.98, 2.67], [7.51, 2.7, 4.67], [6.64, 9.09, 6.78]], "Sn": [[8.9, 4.46, 10.23], [4.76, 6.17, 5.32], [10.53, 2.07, 8.06], [6.1, 6.41, 9.77], [1.46, 0.77, 10.53], [8.94, 7.71, 0.29], [5.36, 2.45, 4.6], [1.24, 6.16, 0.42], [5.86, 10.58, 2.33], [7.69, 7.37, 6.28], [8.48, 9.27, 3.48], [7.94, 1.22, 6.32], [10.48, 6.18, 4.1], [0.52, 3.36, 2.45], [2.06, 8.94, 5.61], [6.2, 6.91, 2.56], [3.27, 3.98, 9.66], [6.02, 4.23, 7.55], [3.34, 1.4, 7.5], [10.43, 9.47, 7.98], [4.45, 4.56, 1.96], [5.17, 9.81, 5.48], [7.83, 3.22, 2.65], [1.22, 8.72, 2.49]]}}, "density": {"method": "The volume that VASP's r²SCAN+rVV10 gave after the learned potential's quench.", "known_error": "It was 4% from the measured density (root mean square) in 45 oxide glasses and dense films.", "g_per_cm3": 6.92}, "thermal_conductivity": {"method": "Calculated by the harmonic theory of Allen and Feldman, in r²SCAN+rVV10 without spin, by our plane-wave PAW DFT code. That relaxed the cell's atoms again at its volume, to 0.003 eV/Å, and found its force constants by perturbation theory, at 500 eV and Γ. They were interpolated to 4×4×4 wavevectors, with the long-ranged forces of the Born charges. A mode's diffusivity sums its couplings to the others by the heat flux, and we gave that sum's delta function a Gaussian's standard deviation of 1.1 meV, which is four spacings of the lower half of the modes. The modes have Bose–Einstein statistics, and the structure is frozen at every temperature. Anharmonicity, the long free paths of sound waves, any electrons' heat and a film's interfaces are left out.", "known_error": "It usually reads low, and it failed its check on films. For about 55 bulk oxide glasses at room temperature, it gave a median 0.8 of the measured value, and 0.65 to 1.1 for eight in ten. About a quarter of those were measured as diffusivities, which we multiplied by our own heat capacities. For 19 oxide and nitride films the median was 0.8 too, but that range was 0.5 to 1.6, and it predicted the changes between one laboratory's films no better than assuming none. In–Zn and In–Ga–Zn oxides read 0.45 to 0.75, and no oxide of Hf or Zr could be checked. Other temperatures are nearly unchecked, and the cold values can be much lower still, as Si₃N₄'s was at 100 K.", "at_300_k_w_per_m_k": 0.871, "along_x_y_and_z_at_300_k_w_per_m_k": [0.89, 0.918, 0.803], "by_temperature_w_per_m_k": {"100 K": 0.457, "150 K": 0.618, "200 K": 0.733, "250 K": 0.813, "300 K": 0.871, "400 K": 0.941, "500 K": 0.979, "600 K": 1.0}}, "dielectric_response": {"method": "Perturbation theory in r²SCAN+rVV10 by our DFT code, on a shifted 2×2×2 mesh, with the ions' part from the harmonic modes at Γ. One soft mode can dominate that part in a cell.", "known_error": "These weren't themselves checked against measurements. In 356 oxide cells both constants were a median 2% above those of a method in VASP, whose static constant erred by about 25% against measured oxides. That one was 1.6 to 1.8 times too high for five of nine films with much La or Zr, and only 0.4 to 0.6 of the four highest measured constants, those of Nb₂O₅, SrTa₂O₆, LaLuO₃ and a bismuth borate.", "electronic_dielectric_constant": 4.47, "static_dielectric_constant": 16.1, "mean_born_charges_e": {"In": 3.4, "O": -2.13, "Sn": 4.17}}, "run_times": ["r²SCAN+rVV10 relaxation, perturbation theory with a field and Allen–Feldman sums in our DFT code (97 atoms): 576 s on 16 vCPUs (AMD EPYC)."]}